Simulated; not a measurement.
{"formula": "Gd3Si2S8Br", "space_group": "C2/c", "property": "band gap and magnetic moments under pressure", "method": {"name": "r²SCAN, from cells of slightly less and more volume with the shape and atoms relaxed, at 0 K", "program": "dft", "known_error": "In our tests of r²SCAN on nine mostly stiff crystals without moments, the gap's dE/d ln V was on average 1.0 eV from the measured one and its dE/dP 7 meV per GPa, though a soft crystal's error per GPa can be many times that, and those tests say nothing of a magnet's slopes."}, "notes": ["The remaining notes are on the crystal's structure and ground state.", "The gap in r²SCAN is typically 20 to 30% too narrow, by our tests.", "r²SCAN can choose the wrong magnetic order, or give one to a crystal that really has none."], "caution": "The crystal's structure or ground state is in some doubt; see the notes after the results.", "structure": {"cell": {"a": 15.744, "b": 7.526, "c": 10.809, "beta": 100.19}, "sites": [["Gd", "4e", 0, 0.1335, 0.25], ["Gd", "8f", 0.2011, 0.3747, 0.6801], ["Si", "8f", 0.1569, 0.0372, 0.0227], ["S", "8f", 0.0678, 0.1693, 0.5315], ["S", "8f", 0.1421, 0.2559, 0.1398], ["S", "8f", 0.1442, 0.0959, 0.8293], ["S", "8f", 0.2175, 0.4352, 0.4121], ["Br", "4e", 0, 0.5139, 0.25]], "relaxed_in": "r²SCAN", "starting_structure": "a measured one from the Crystallography Open Database"}, "values": {"gap_slope_with_pressure_meV_per_GPa": 35.9, "gap_slope_with_log_volume_eV": -1.93, "least_direct_gap_slope_with_log_volume_eV": -2.06, "log_moment_slope_with_log_volume": 0.01, "hydrostatic_bulk_modulus_GPa": 53.8}, "ground_state": {"method": "r²SCAN", "program": "dft", "energy_above_hull_meV_per_atom": 4, "band_gap_eV": 2.45, "magnetic_order": "antiferromagnetic", "kind_of_order_is_decided_in_this_method": false}, "notes_on_the_results": {"notes": ["With 2% less and more volume (steps of 0.02 in ln V), and the shape and atoms relaxed, in the same magnetic order, the pressure changes by +1.14 and −1.01 GPa, which is a bulk modulus of 53.8 GPa. Each 1% of volume changes a by 0.55%, b by 0.24% and c by 0.25%, and the angles too.", "The r²SCAN gap changes by +37 meV when squeezed and by −40 meV when stretched, so dE/d ln V is −1.93 eV and dE/dP is 35.9 meV per GPa.", "The least direct gap changes by +40 meV when squeezed and by −42 meV when stretched, so its dE/d ln V is −2.06 eV and its dE/dP is 38.4 meV per GPa.", "The integral of the spin density's size, which is 1.54 μB per atom, changes by −0.02% when squeezed and by +0.02% when stretched, so d ln m/d ln V is 0.01.", "The remaining notes are on the crystal's structure and ground state.", "The magnetic order is undecided, since the lowest states are too close to rank with confidence."]}, "run_times": {"this_property": ["r²SCAN relaxation in a fixed cell, 9 runs (28 atoms, 72 k-points, spin-polarised): from 90 s (3 steps) to 3.4 min (6 steps) on 16 vCPUs (AMD EPYC), summing to 21 min.", "r²SCAN single point with band energies, 3 runs (28 atoms, 72 k-points, bands at 31 k-points, spin-polarised): 59 to 75 s each on 16 vCPUs (AMD EPYC), summing to 3.4 min.", "Together these used 6.6 vCPU-hours."]}}